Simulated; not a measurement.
{"formula": "Y4InN3", "space_group": "P6_3/mmc", "property": "electric field gradients and quadrupole couplings", "method": {"name": "r²SCAN", "program": "dft", "known_error": "In our tests on 74 crystals, 83 quadrupole couplings of various elements lay typically 10% from the measured ones, and within 25% four times in five, though small ones can be far off."}, "notes": ["The gradients are for atoms at rest. Vzz is the tensor's principal value of largest size. A coupling is the size of eQVzz/h, for the isotope's tabulated quadrupole moment Q (Stone, IAEA, INDC(NDS)-0833, 2021). A site's number counts its element's sites in the structure's order.", "Spin–orbit coupling is left out, which can move the gradients at and beside In. In our tests it moved some heavy elements' by next to nothing, and Bi's in Bi₂Se₃ by over half."], "values": {"sites": {"Y1": {"Vzz_1e21_V_per_m2": 2.25, "asymmetry": 0.0}, "Y2": {"Vzz_1e21_V_per_m2": 0.08, "asymmetry": 0.0}, "In": {"Vzz_1e21_V_per_m2": -32.1, "asymmetry": 0.0, "Vzz_axis": "along c", "isotope": "115In", "quadrupole_coupling_size_MHz": 599, "highest_NQR_line_MHz": 99.9}, "N1": {"Vzz_1e21_V_per_m2": 0.43, "asymmetry": 0.0, "isotope": "14N", "quadrupole_coupling_size_MHz": 0.21, "highest_NQR_line_MHz": 0.158}, "N2": {"Vzz_1e21_V_per_m2": 0.29, "asymmetry": 0.0, "isotope": "14N", "quadrupole_coupling_size_MHz": 0.143, "highest_NQR_line_MHz": 0.107}}}, "structure": {"cell": {"a": 3.494, "c": 27.04}, "sites": [["Y", "4e", 0, 0, 0.1524], ["Y", "4f", "1/3", "2/3", 0.0506], ["In", "2c", "1/3", "2/3", 0.25], ["N", "2a", 0, 0, 0], ["N", "4f", "1/3", "2/3", 0.6066]], "relaxed_in": "r²SCAN", "starting_structure": "a calculated one from the Open Quantum Materials Database"}, "ground_state": {"method": "r²SCAN", "program": "dft", "energy_above_hull_meV_per_atom": 31, "magnetic_order": "none"}, "notes_on_the_results": {"notes": ["By Löwdin's projections, In's p orbital along the axis of Vzz holds 1.13 electrons, and the two across it 0.59 each on average. These counts move charge from anions to cations, so they compare only between sites with like neighbours, and to about 0.03 electron. In our tests such counts followed large changes of a gradient, but not always those of about 10%.", "At Y1, Y2, N1 and N2, a coarser mesh of k-points may change the gradient by up to a quarter, or by 0.04 × 10²¹ V/m² where it is small."]}, "run_times": {"this_property": ["r²SCAN single point with electric field gradients (16 atoms, 972 k-points): 10 s on 16 vCPUs (AMD EPYC).", "r²SCAN single point with electric field gradients (16 atoms, 392 k-points): 13 s on 4 vCPUs (AMD EPYC).", "r²SCAN single point (16 atoms, 392 k-points): 28 s on 4 vCPUs (AMD EPYC).", "Together these used 5.4 vCPU-minutes."]}}